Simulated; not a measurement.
{"subject": "A step of wet etching: the Sn–O bond of Sn(OH)₃–OIn(OH)₂(H₂O), attacked in water by F⁻, with 3 further water molecules", "context": "The cluster is a free molecule that stands for one site of an oxide of In, Ga, Zn or Sn, such as IGZO or ITO, with no lattice to hold it. A metal starts with at most four neighbours here, fewer than it has in many solids, and so may react far more easily than its film. Its levels include its uptake of water, which is taken to be fast, so they aren't like for like with a nonmetal's. It can take up only the case's own few waters, which it shares with any second metal, so it may still have too few. The etchant is met in ammonium fluoride and buffered HF. Clusters and etchants are crossed systematically, so this needn't be a workable etch, and one step's rate isn't a film's etch rate.", "cluster_smiles": "[OH][In]([OH])(<-[OH2])[O:2][Sn:1]([OH])([OH])[OH]", "etchant_smiles": "[F-:3]", "numbered_atoms": "1 is the centre, 2 leaves it, and 3 or an atom like it attacks. Protons on N, O, S and halogens are free to move, so the names are of the starting forms.", "total_charge": -1, "method": {"search": "A learned potential (OrbMol-v2), with a correction for the solvent that we fitted to DFT, searched at random for the complexes, intermediates and saddles, with protons passing directly or by way of the other molecules. It kept only paths on which the named etchant breaks the named bond, though a water may bind the centre too, and which leave the cluster's other bonds whole. So an attack by another of the molecules, on another bond or on a capping group may be faster. It also left out structures with a further bridge to a metal, which can be much lower. Most of that search ran on a quicker network that we taught to copy the potential, which then refined the lowest. A second search tried more of the waters on each metal, and other ways of sharing them and their protons, at the minima and saddles of the likelier paths, and a third did so again at those that then seemed to decide the barrier. DFT converged those that seemed clearly lower, and ωB97M-V chose among them. B3LYP-D4 binds each of a metal's ligands about 10 kJ/mol more weakly than ωB97M-V. That, and its liking for H₃O⁺, were then allowed for in choosing those forms, the paths and the side wells. All structures are closed shells, so no path by way of radicals, or of the solid's own electrons and holes, was searched.", "structures_and_vibrations": "B3LYP-D4 in PySCF, in a C-PCM continuum of water with SMD's radii (but at least 2 Å for metals), then converged the lowest candidates, followed each saddle downhill to both its ends by relaxations in short steps, and gave the vibrations, by differences of its forces. Its basis is def2-SVP on H to F, and def2-TZVP on heavier atoms without the main groups' f functions, with diffuse functions on N, chalcogens and halogens. Every structure, vibration and energy here is from DFT or beyond. ", "energies": "Final energies are single points by PySCF, in the def2-TZVPD basis with density fitting, in SMD's continuum of water at 25 °C, with SMD18's radii for Br and I and at least 2 Å for each metal. Elements past Kr have def2's scalar-relativistic core potentials, and there is no other relativity, no spin–orbit coupling and no counterpoise correction. The second continuum is C-PCM, with 1.2 times the van der Waals radii (1.32 Å for H, and at least 2.4 Å for metals) and no surface tensions. The values in a vacuum are on the same structures. There most ions with two or more negative charges don't bind their last electrons, which only the basis holds in. CCSD(T) is a composite estimate of its basis limit in a vacuum, with ωB97M-V's solvation energy added: Hartree–Fock in quadruple zeta, MP2's correlation extrapolated from triple and quadruple zeta (both by PySCF), and Psi4's DLPNO-CCSD(T) less its local MP2 in triple zeta, with its normal cut-offs, but for a tight one on pairs and looser ones on triples. The bases are jun-cc-pV(n+d)Z for H, B to F and Al to Cl, cc-pwCVnZ for the d block, and aug-cc-pwCVnZ less its highest diffuse shell for the heavier p block, with core potentials from Cu on. The d block's outer cores and the heavier p block's d shells are correlated, and other cores are frozen. On 14 small reactions of ours, the local approximation was 0.014 eV (0.6% of their mean size) from canonical CCSD(T) on average, and at most 0.04 eV (3%), and bound every complex a little too weakly.", "charges_and_bond_orders": "Charges, Wiberg's bond orders (both in intrinsic atomic orbitals) and frontier levels are ωB97M-V's in SMD. Atoms are numbered by their lines in that point's own structure, and angles are in degrees.", "free_energies": "A free energy adds to each method's energy the zero-point and thermal terms of a rigid rotor and harmonic oscillator, with Grimme's free-rotor entropy for soft modes, at 1 mol/L. Each state is the lowest arrangement that was found for it, with no symmetry number or entropy of conformers, so values are for one bond. Changes of conformer and of hydrogen bonds, the moves of protons away from an intermediate's centre or within the reactants' and products' complexes, and a metal's uptake of water are all taken to be fast.", "barriers_and_rates": "The barrier is the largest rise in free energy along the path, from the separate reactants, their complex, or any intermediate that is reached before that rise's top. B3LYP-D4, with estimated thermal terms, judges which minima off the path are so reached. But where such a minimum seemed deep enough to raise the barrier, and its way in lay within about 30 kJ/mol of that top, ωB97M-V at 25 °C settles it for all methods. Every method's barrier is along the path that is lowest by ωB97M-V, which needn't be its own lowest. Rates are Eyring's, with no tunnelling or recrossing. The continuum is that of pure water at 25 °C at every temperature, which is a rough stand-in for a hot or concentrated bath, and its own entropy is counted in the energy. Bringing molecules together costs a gas's entropy here, so a barrier from the separate reactants probably grows too fast with temperature, by roughly 15 kJ/mol in 100 K, and these rates give no reliable activation energy."}, "known_errors": "These calculations missed their check against measurements, in every method. On 31 measured rates of molecules in water, ωB97M-V's barriers are 13 kJ/mol (17%) off on average, which is over a hundredfold in rate. It orders 49 of 53 clearly different pairs of molecules' rates rightly, but its differences are about as far off as the measured ones are large. Against 19 etch rates of Si, Ge and their compounds, each taken as one site's barrier, it's 27 kJ/mol (30%) off, and orders only 16 of 21 clear pairs rightly, so it doesn't predict selectivities. Its 22 activation energies are 30 kJ/mol (51%) too low on average. No molecule tested an oxidation, fluoride's attack on Si, or any bond of Si or Ge but Si–O, and nothing tested HfO₂, ZrO₂, a low-k film or any III–V compound but AlN. For metals, ωB97M-V's barriers are 15 kJ/mol (29%) too low on average for eight exchanges on dissolved Al and Ga. Against nine etch rates of metals' oxides they are 44 (54%) too low, and order only 8 of 14 clear pairs rightly. In our own tests, three new searches in place of the one, with an earlier and less thorough way of following them up, moved 102 barriers by 4 kJ/mol (6%) on average, 13 of them by over 10, and by at most 26. Converging and vibrating the structures again in a triple-zeta basis on every atom moved 21 smaller cases' barriers by 1.2 kJ/mol (1.4%) on average, and by at most 4. The forces leave out the grid's response. Adding it, on a finer grid, moved 34 structures' free energies by 0.3 kJ/mol on average (0.4% of a typical barrier), and by at most 3.", "separate_reactants": {"about": "The zero of every level is the cluster alone at 1 mol/L, and the etchant together with its waters at 1 mol/L, each in the continuum. Its metal has taken up no more water there, so the other levels include any that it then binds.", "cluster": {"centre": "Sn6", "centre's_charge": 2.01, "centre's_neighbours": [{"atoms": "Sn6–O5", "group": "O(In), which leaves", "length_ang": 1.942, "bond_order": 0.81, "charge": -1.06, "hydrogen_bonds_accepted": 0}, {"atoms": "Sn6–O7", "group": "OH", "length_ang": 1.983, "bond_order": 0.7, "charge": -0.92, "hydrogen_bonds_accepted": 0, "angle_from_the_leaving_atom": 117}, {"atoms": "Sn6–O8", "group": "OH", "length_ang": 1.983, "bond_order": 0.7, "charge": -0.92, "hydrogen_bonds_accepted": 0, "angle_from_the_leaving_atom": 115}, {"atoms": "Sn6–O9", "group": "OH", "length_ang": 2.014, "bond_order": 0.6, "charge": -0.88, "hydrogen_bonds_accepted": 1, "angle_from_the_leaving_atom": 105}], "highest_filled_eV": -10.721, "lowest_empty_eV": -0.364}, "etchant_with_its_waters": {"molecules": "F⁻ + 3 H₂O", "highest_filled_eV": -11.043, "imaginary_modes_counted_as_real_per_cm": ["44i"]}}, "mechanism": "binding first: the metal takes a new group, beside its waters or in place of one, and the bond breaks afterwards", "lowest_path_found": [{"point": "the reactants' complex", "molecules": "InSnH₁₃O₁₀ + F⁻", "free_energy_at_25_C_kJ_per_mol": {"ωB97M-V": -83.2, "PBE0-D3(BJ)": -67.7, "r²SCAN-D4": -96.6, "LC-ωPBE-D3(BJ)": -74.0, "ωB97M-V in C-PCM": -104.9}, "energy_without_thermal_terms_by_ωB97M-V_kJ_per_mol": -175.0, "centre": "Sn6", "centre's_charge": 1.93, "centre's_neighbours": [{"atoms": "Sn6–O5", "group": "OH(In), which leaves", "length_ang": 2.168, "bond_order": 0.37, "charge": -0.89, "hydrogen_bonds_accepted": 0}, {"atoms": "Sn6–O4", "group": "OH₂", "length_ang": 2.245, "bond_order": 0.32, "charge": -0.76, "hydrogen_bonds_accepted": 0, "angle_from_the_leaving_atom": 86}, {"atoms": "Sn6–O7", "group": "OH", "length_ang": 2.05, "bond_order": 0.57, "charge": -0.98, "hydrogen_bonds_accepted": 0, "angle_from_the_leaving_atom": 172}, {"atoms": "Sn6–O8", "group": "OH", "length_ang": 2.074, "bond_order": 0.5, "charge": -0.9, "hydrogen_bonds_accepted": 1, "angle_from_the_leaving_atom": 82}, {"atoms": "Sn6–O9", "group": "OH", "length_ang": 2.041, "bond_order": 0.57, "charge": -0.98, "hydrogen_bonds_accepted": 0, "angle_from_the_leaving_atom": 92}, {"atoms": "Sn6–O13", "group": "OH", "length_ang": 2.041, "bond_order": 0.59, "charge": -0.99, "hydrogen_bonds_accepted": 0, "angle_from_the_leaving_atom": 87}]}, {"point": "saddle 1", "what": "Between the two ends of its descents, Sn6–F10 forms.", "unstable_mode_per_cm": "57i", "that_mode_mostly_changes": ["Sn6–F10"], "free_energy_at_25_C_kJ_per_mol": {"ωB97M-V": -46.5, "PBE0-D3(BJ)": -25.2, "r²SCAN-D4": -58.1, "LC-ωPBE-D3(BJ)": -31.6, "ωB97M-V in C-PCM": -69.4}, "energy_without_thermal_terms_by_ωB97M-V_kJ_per_mol": -141.4, "centre": "Sn6", "centre's_charge": 1.95, "centre's_neighbours": [{"atoms": "Sn6–O5", "group": "OH(In), which leaves", "length_ang": 2.092, "bond_order": 0.47, "charge": -0.87, "hydrogen_bonds_accepted": 0}, {"atoms": "Sn6–O7", "group": "OH", "length_ang": 2.007, "bond_order": 0.64, "charge": -0.95, "hydrogen_bonds_accepted": 0, "angle_from_the_leaving_atom": 103}, {"atoms": "Sn6–O8", "group": "OH", "length_ang": 2.029, "bond_order": 0.61, "charge": -0.97, "hydrogen_bonds_accepted": 0, "angle_from_the_leaving_atom": 89}, {"atoms": "Sn6–O9", "group": "OH", "length_ang": 2.035, "bond_order": 0.6, "charge": -0.96, "hydrogen_bonds_accepted": 0, "angle_from_the_leaving_atom": 149}, {"atoms": "Sn6–F10", "group": "F", "length_ang": 3.076, "bond_order": 0.05, "charge": -0.7, "hydrogen_bonds_accepted": 3, "angle_from_the_leaving_atom": 73}, {"atoms": "Sn6–O13", "group": "OH", "length_ang": 2.064, "bond_order": 0.52, "charge": -0.88, "hydrogen_bonds_accepted": 2, "angle_from_the_leaving_atom": 81}]}, {"point": "intermediate 1", "what": "an intermediate with the bond whole, and a new group other than water on the metal", "molecules": "InSnH₁₃O₁₀F⁻", "free_energy_at_25_C_kJ_per_mol": {"ωB97M-V": -107.0, "PBE0-D3(BJ)": -81.4, "r²SCAN-D4": -116.5, "LC-ωPBE-D3(BJ)": -93.6, "ωB97M-V in C-PCM": -130.2}, "energy_without_thermal_terms_by_ωB97M-V_kJ_per_mol": -185.5, "centre": "Sn6", "centre's_charge": 1.96, "centre's_neighbours": [{"atoms": "Sn6–O5", "group": "OH(In), which leaves", "length_ang": 2.138, "bond_order": 0.41, "charge": -0.88, "hydrogen_bonds_accepted": 0}, {"atoms": "Sn6–O7", "group": "OH", "length_ang": 2.051, "bond_order": 0.56, "charge": -0.98, "hydrogen_bonds_accepted": 0, "angle_from_the_leaving_atom": 90}, {"atoms": "Sn6–O8", "group": "OH", "length_ang": 2.084, "bond_order": 0.49, "charge": -0.9, "hydrogen_bonds_accepted": 1, "angle_from_the_leaving_atom": 90}, {"atoms": "Sn6–O9", "group": "OH", "length_ang": 2.084, "bond_order": 0.47, "charge": -0.91, "hydrogen_bonds_accepted": 1, "angle_from_the_leaving_atom": 87}, {"atoms": "Sn6–F10", "group": "F", "length_ang": 2.054, "bond_order": 0.41, "charge": -0.71, "hydrogen_bonds_accepted": 0, "angle_from_the_leaving_atom": 85}, {"atoms": "Sn6–O11", "group": "OH", "length_ang": 2.053, "bond_order": 0.56, "charge": -0.99, "hydrogen_bonds_accepted": 0, "angle_from_the_leaving_atom": 175}]}, {"point": "saddle 2", "what": "Between the two ends of its descents, Sn6–O5 breaks.", "unstable_mode_per_cm": "89i", "that_mode_mostly_changes": ["O5–Sn6"], "free_energy_at_25_C_kJ_per_mol": {"ωB97M-V": -49.9, "PBE0-D3(BJ)": -37.0, "r²SCAN-D4": -62.1, "LC-ωPBE-D3(BJ)": -40.0, "ωB97M-V in C-PCM": -76.6}, "energy_without_thermal_terms_by_ωB97M-V_kJ_per_mol": -140.6, "centre": "Sn6", "centre's_charge": 1.97, "centre's_neighbours": [{"atoms": "Sn6–O5", "group": "OH(In), which leaves", "length_ang": 3.085, "bond_order": 0.06, "charge": -0.94, "hydrogen_bonds_accepted": 1}, {"atoms": "Sn6–O7", "group": "OH", "length_ang": 2.007, "bond_order": 0.64, "charge": -0.97, "hydrogen_bonds_accepted": 0, "angle_from_the_leaving_atom": 60}, {"atoms": "Sn6–O8", "group": "OH", "length_ang": 2.081, "bond_order": 0.5, "charge": -0.91, "hydrogen_bonds_accepted": 1, "angle_from_the_leaving_atom": 87}, {"atoms": "Sn6–O9", "group": "OH", "length_ang": 2.012, "bond_order": 0.62, "charge": -0.91, "hydrogen_bonds_accepted": 1, "angle_from_the_leaving_atom": 78}, {"atoms": "Sn6–F10", "group": "F", "length_ang": 2.051, "bond_order": 0.43, "charge": -0.7, "hydrogen_bonds_accepted": 0, "angle_from_the_leaving_atom": 91}, {"atoms": "Sn6–O11", "group": "OH", "length_ang": 2.013, "bond_order": 0.64, "charge": -0.96, "hydrogen_bonds_accepted": 0, "angle_from_the_leaving_atom": 170}]}, {"point": "the products' complex", "molecules": "SnH₅O₅F²⁻ + InH₈O₅⁺", "free_energy_at_25_C_kJ_per_mol": {"ωB97M-V": -74.3, "PBE0-D3(BJ)": -60.5, "r²SCAN-D4": -90.4, "LC-ωPBE-D3(BJ)": -67.2, "ωB97M-V in C-PCM": -92.7}, "energy_without_thermal_terms_by_ωB97M-V_kJ_per_mol": -149.6, "centre": "Sn6", "centre's_charge": 1.96, "centre's_neighbours": [{"atoms": "Sn6–O5", "group": "OH₂(In), which leaves", "length_ang": 3.997, "bond_order": 0, "charge": -0.76, "hydrogen_bonds_accepted": 0}, {"atoms": "Sn6–O7", "group": "OH", "length_ang": 2.084, "bond_order": 0.48, "charge": -0.9, "hydrogen_bonds_accepted": 1}, {"atoms": "Sn6–O8", "group": "OH", "length_ang": 2.062, "bond_order": 0.55, "charge": -0.99, "hydrogen_bonds_accepted": 0}, {"atoms": "Sn6–O9", "group": "OH", "length_ang": 2.063, "bond_order": 0.55, "charge": -0.99, "hydrogen_bonds_accepted": 0}, {"atoms": "Sn6–F10", "group": "F", "length_ang": 2.058, "bond_order": 0.41, "charge": -0.71, "hydrogen_bonds_accepted": 0}, {"atoms": "Sn6–O11", "group": "OH", "length_ang": 2.089, "bond_order": 0.47, "charge": -0.89, "hydrogen_bonds_accepted": 1}, {"atoms": "Sn6–O13", "group": "OH", "length_ang": 2.099, "bond_order": 0.45, "charge": -0.89, "hydrogen_bonds_accepted": 1}]}], "barrier": {"at_25_C_kJ_per_mol": {"ωB97M-V": 57.1, "PBE0-D3(BJ)": 44.4, "r²SCAN-D4": 54.4, "LC-ωPBE-D3(BJ)": 53.6, "ωB97M-V in C-PCM": 53.6}, "range_over_the_methods_kJ_per_mol": 12.7, "that_range_as_percent_of_ωB97M-V's_barrier": 22, "by_ωB97M-V_it_runs": "from intermediate 1 to saddle 2", "its_parts_by_ωB97M-V_kJ_per_mol": {"energy_in_a_vacuum": -6.5, "the_continuum": 51.3, "zero_point_energy": 5.9, "thermal_enthalpy": -5.9, "minus_T_times_entropy": 12.2}, "the_same_rise_by_the_structures'_B3LYP-D4_kJ_per_mol": 47.1}, "rates": [{"celsius": 25, "barrier_by_ωB97M-V_kJ_per_mol": 57.1, "log10_of_the_rate_per_second_with_1_mol_per_L_of_etchant": {"ωB97M-V": 2.8, "PBE0-D3(BJ)": 5.0, "r²SCAN-D4": 3.3, "LC-ωPBE-D3(BJ)": 3.4, "ωB97M-V in C-PCM": 3.4}}, {"celsius": 80, "barrier_by_ωB97M-V_kJ_per_mol": 59.2, "log10_of_the_rate_per_second_with_1_mol_per_L_of_etchant": {"ωB97M-V": 4.1, "PBE0-D3(BJ)": 6.0, "r²SCAN-D4": 4.5, "LC-ωPBE-D3(BJ)": 4.6, "ωB97M-V in C-PCM": 4.6}}], "net_reaction": {"about": "That bond's reaction with the neutral reagent, between separate molecules in the continuum with no explicit water, each at 1 mol/L but for water, which is pure. Against eight measured equilibria, ωB97M-V's net reactions are 28 kJ/mol (109%) too favourable for the four in which HF replaces a borate's OH, and 6 (47%) off on average for the rest. Against the NBS tables (Wagman et al., J. Phys. Chem. Ref. Data 11, Suppl. 2, 1982), ωB97M-V in SMD hydrates a lone HF 14 kJ/mol (43%) too weakly, and a water 4 kJ/mol (16%) too strongly, which by itself makes the side with HF too high.", "smiles": "F + [OH][In]([OH])(<-[OH2])[O][Sn]([OH])([OH])[OH] >> [OH][In]([OH])([OH])<-[OH2] + [OH][Sn]([OH])([OH])[F]", "free_energy_at_25_C_kJ_per_mol": {"ωB97M-V": -26.0, "PBE0-D3(BJ)": -22.1, "r²SCAN-D4": -24.6, "LC-ωPBE-D3(BJ)": -26.1, "CCSD(T)": -18.6, "ωB97M-V in C-PCM": -17.2}, "energy_without_thermal_terms_by_ωB97M-V_kJ_per_mol": -1.2}, "other_saddles_or_held_points": {"about": "These are the structures' own B3LYP-D4 energies, with no thermal terms, above the reactants' complex. None is on the paths above.", "list": [{"between": ["the products' complex", "an intermediate with the bond whole, and a new group other than water on the metal"], "is_a_saddle": true, "energy_kJ_per_mol": 52.3, "changing_bonds_ang": ["O–Sn 3.25"]}, {"between": ["intermediate 1", "an intermediate with the bond whole, and a new group other than water on the metal"], "is_a_saddle": true, "energy_kJ_per_mol": 52.7, "changing_bonds_ang": ["O–H 1.11", "O–H 1.34", "O–H 1.33", "O–H 1.12"]}, {"between": ["an intermediate with the bond whole, and a new group other than water on the metal", "a side reaction's product"], "is_a_saddle": true, "energy_kJ_per_mol": 54.7, "changing_bonds_ang": ["O–H 1.24", "O–H 1.19"]}, {"between": ["the reactants' complex", "an intermediate with the bond whole, and a new group other than water on the metal"], "is_a_saddle": true, "energy_kJ_per_mol": 63.6, "changing_bonds_ang": ["Sn–F 3.05"]}]}, "starts_in_the_search": 11127, "series": ["Sn(OH)₃ bound to a metal through O, in which what changes is the group that leaves", "Sn(OH)₃–OIn(OH)₂(H₂O) with each etchant"], "structures_ang": {"the separate cluster": ["O 2.135 0.627 2.503", "In 0.316 -0.018 1.835", "O -1.032 -0.760 3.182", "O 0.867 -1.789 0.595", "O -0.501 1.229 0.406", "Sn -0.664 0.874 -1.496", "O 0.386 2.025 -2.724", "O -2.467 1.193 -2.258", "O -0.155 -1.062 -1.714", "H 2.230 0.404 3.443", "H -1.922 -0.691 2.802", "H 0.567 -1.637 -0.353", "H 1.827 -1.939 0.563", "H 1.318 2.087 -2.452", "H -3.153 0.721 -1.757", "H 0.247 -1.264 -2.576"], "the reactants' complex": ["O -1.587 1.263 -2.019", "In 0.536 0.519 -1.825", "O 0.992 2.116 -0.567", "O -0.412 1.155 1.417", "O -0.306 -1.048 -0.639", "Sn -0.278 -1.084 1.528", "O -0.096 -0.884 3.560", "O 1.765 -0.917 1.216", "O -0.257 -3.124 1.583", "F -2.643 1.413 0.232", "O 2.525 -0.399 -1.193", "O 0.926 0.258 -3.815", "O -2.318 -1.081 1.458", "H -1.650 2.134 -2.442", "H 1.949 2.162 -0.422", "H 0.231 1.567 0.751", "H -1.318 1.360 1.016", "H -0.242 0.038 3.818", "H 2.199 -0.447 1.945", "H 0.656 -3.446 1.637", "H 2.333 -0.639 -0.220", "H -1.203 -1.268 -0.939", "H -2.050 1.348 -1.102", "H 0.143 0.505 -4.331", "H -2.616 -0.267 1.001", "H 2.721 -1.234 -1.647"], "saddle 1": ["O -1.899 0.376 -1.815", "In -1.374 1.283 0.235", "O -3.314 1.424 0.985", "O -1.506 -0.951 0.849", "O 0.704 0.780 -0.412", "Sn 1.667 -1.065 -0.630", "O 2.889 -0.742 -2.188", "O 2.971 -0.508 0.821", "O 1.793 -3.040 -0.156", "F 0.635 -0.922 2.264", "O -0.287 1.426 2.256", "O -1.140 3.261 -0.400", "O -0.133 -1.538 -1.522", "H -1.248 -0.382 -1.909", "H -3.625 2.333 0.861", "H -1.251 -1.459 0.048", "H -0.731 -1.085 1.475", "H 2.413 -0.827 -3.030", "H 2.420 -0.556 1.629", "H 2.548 -3.180 0.437", "H -0.903 1.534 2.998", "H 1.313 1.385 0.044", "H -1.697 0.999 -2.532", "H -0.262 3.370 -0.793", "H -0.134 -2.434 -1.894", "H 0.150 0.516 2.379"], "intermediate 1": ["O 0.528 -1.032 1.793", "In 1.616 0.501 0.535", "O 2.283 2.147 -0.581", "O 1.761 -1.021 -1.135", "O -0.417 0.948 -0.133", "Sn -1.970 -0.241 -0.996", "O -3.349 0.745 0.158", "O -0.569 -1.241 -2.171", "O -1.544 -1.680 0.452", "F -2.029 1.225 -2.433", "O -3.554 -1.244 -1.832", "O 1.131 1.904 2.368", "O 3.341 -0.202 1.495", "H -0.547 -0.855 -3.060", "H 3.220 2.302 -0.396", "H 2.036 -1.895 -0.816", "H 0.843 -1.148 -1.577", "H -2.895 1.367 0.745", "H 1.070 -1.822 1.945", "H -0.314 -1.345 1.292", "H -3.226 -1.898 -2.467", "H 0.612 2.682 2.103", "H 0.585 1.455 3.035", "H 4.101 0.320 1.199", "H -2.302 -1.785 1.047", "H -0.410 1.812 -0.573"], "saddle 2": ["O -0.442 -1.867 -1.113", "In 0.729 -1.648 0.600", "O 1.863 -3.199 1.338", "O 2.450 -0.947 -0.731", "O 0.743 0.248 1.458", "Sn -0.031 2.056 -0.918", "O 1.475 2.575 0.303", "O 1.306 0.953 -2.069", "O -1.458 0.640 -0.994", "F -1.347 3.100 0.260", "O -0.245 3.414 -2.388", "O -1.151 -2.103 1.857", "O -2.716 -0.048 1.263", "H 0.858 0.532 -2.820", "H 1.372 -3.648 2.043", "H 2.064 -0.178 -1.279", "H 3.193 -0.577 -0.230", "H 1.472 1.819 0.936", "H 0.128 -1.997 -1.885", "H -1.071 -0.263 -1.167", "H -0.874 4.103 -2.122", "H -1.599 -2.921 1.588", "H -1.804 -1.358 1.683", "H -2.623 0.662 1.915", "H -2.264 0.291 0.437", "H -0.029 0.362 2.032"], "the products' complex": ["O 0.658 0.655 -2.086", "In -0.248 2.327 -1.007", "O 0.517 4.235 -0.827", "O -1.686 2.635 -2.486", "O 1.336 1.736 0.479", "Sn 0.113 -2.039 0.950", "O 0.656 -0.267 1.902", "O -0.532 -3.761 0.016", "O 1.850 -2.884 1.672", "F -0.917 -2.597 2.642", "O -1.582 -0.982 0.336", "O -1.680 1.516 0.447", "O 1.044 -1.475 -0.844", "H 0.142 0.416 -2.872", "H 0.013 4.831 -1.402", "H 0.819 -0.236 -1.543", "H -2.181 1.815 -2.632", "H 1.338 -0.439 2.568", "H -1.101 -4.262 0.620", "H 1.852 -3.833 1.475", "H 1.531 2.462 1.093", "H 1.076 0.924 1.062", "H -1.440 1.751 1.358", "H -1.923 -1.314 -0.508", "H 1.991 -1.676 -0.819", "H -1.646 0.464 0.406"]}, "run_times": ["search by a learned potential (OrbMol-v2) plus a model of solvation (26 atoms): 809 s on 32 vCPUs (AMD EPYC).", "convergence of saddles, with the descents to their ends, by B3LYP-D4 in C-PCM water, in PySCF, 7 runs (26 atoms): 596 to 1,915 s each on 16 vCPUs (AMD EPYC).", "relaxation of the lowest candidates by B3LYP-D4 in C-PCM water, in PySCF, 6 runs (26 atoms): 298 to 586 s each on 16 vCPUs (AMD EPYC, Intel Xeon).", "search by a learned potential (OrbMol-v2) plus a model of solvation, 5 runs (10 to 26 atoms): 97 to 1,738 s each on 16 vCPUs (AMD EPYC, Intel Xeon).", "vibrations by B3LYP-D4 in C-PCM water, in PySCF, 5 runs (26 atoms): 506 to 999 s each on 32 vCPUs (AMD EPYC).", "def2-TZVPD single points in PySCF, in four functionals in SMD water, and in ωB97M-V also in C-PCM and a vacuum, 9 runs (26 atoms): 698 to 1,187 s each on 8 vCPUs (AMD EPYC, Intel Xeon).", "relaxation of the lowest candidates by B3LYP-D4 in C-PCM water, in PySCF (16 atoms): 409 s on 8 vCPUs (Intel Xeon).", "vibrations by B3LYP-D4 in C-PCM water, in PySCF (16 atoms): 333 s on 16 vCPUs (AMD EPYC).", "relaxation of the lowest candidates by B3LYP-D4 in C-PCM water, in PySCF, 4 runs (2 to 10 atoms): 12 to 154 s each on 4 vCPUs (AMD EPYC, Intel Xeon).", "vibrations by B3LYP-D4 in C-PCM water, in PySCF, 4 runs (2 to 10 atoms): 7 to 196 s each on 4 vCPUs (AMD EPYC, Intel Xeon).", "search by a learned potential (OrbMol-v2) plus a model of solvation, 3 runs (2 to 10 atoms): 11 to 213 s each on 4 vCPUs (AMD EPYC).", "def2-TZVPD single points in PySCF, in four functionals in SMD water, and in ωB97M-V also in C-PCM and a vacuum, 5 runs (2 to 16 atoms): 11 to 436 s each on 4 vCPUs (AMD EPYC, Intel Xeon)."]}